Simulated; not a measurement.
{"formula": "BeTe", "space_group": "F-43m", "property": "point defect", "of": {"defect": "interstitial Li"}, "method": {"name": "HSE06 supercell at one k-point, with the atoms held where r²SCAN left them after a search in PBEsol, and corrected for its size", "program": "VASP 6.6.1, with our DFT code for the band gap and the permittivities, and pydefect 0.10.1 for the correction", "known_error": "This sort of defect wasn't checked systematically, but donors' levels deeper than 0.1 eV were 0.3 eV from measured ones on average, and anion vacancies' 0.5 eV."}, "notes": ["Charges from +1 to −1 were calculated, in a supercell of 54 atoms whose images lie 12.0 Å apart. There, at one mean-value k-point, away from Γ, VASP relaxed seven defect structures with PBEsol, and then, with r²SCAN, the best at each charge that the defect held. A relaxation stops, often at its first step in the second functional, once it is predicted to gain under 4 meV more in the first or 8 meV in the second, and that gain is counted. One that runs out of steps may have up to 50 meV left. The size correction (after Kumagai and Oba) uses a static permittivity of 8.2.", "Only the nearest neighbours are listed, so longer bonds may be left out.", "The remaining notes are on the crystal's structure and ground state.", "The gap in r²SCAN is typically 20 to 30% too narrow, by our tests.", "With spin–orbit coupling a gap in r²SCAN is usually too narrow, so it needn't be nearer the real one than the gap without."], "caution": "Some of these results are doubtful; see the notes after them.", "values": {"host_band_gap_eV": 2.7, "stable_charges": [1, 0], "transition_levels": [{"charges": "+1/0", "above_valence_band_eV": 2.62, "below_conduction_band_eV": 0.08, "kind": "shallow donor"}]}, "structure": {"cell": {"a": 5.658}, "sites": [["Be", "4a", 0, 0, 0], ["Te", "4c", 0.25, 0.25, 0.25]], "relaxed_in": "r²SCAN", "starting_structure": "a calculated one from the Materials Project"}, "ground_state": {"method": "r²SCAN", "program": "our DFT code", "energy_above_hull_meV_per_atom": 0, "magnetic_order": "none"}, "notes_on_the_results": {"notes": ["VASP then ran HSE06 on two of the defect's structures and on the perfect cell, with the atoms held. Those are the states that were stable in r²SCAN or might become so, and the hybrid hasn't tested any other charge. The valence-band top is the perfect cell's highest level, moved by r²SCAN's step from its k-point to the true top, and the gap of 2.7 eV is HSE06's by our DFT code. These values leave out spin–orbit coupling, which narrows the ground state's gap by 0.29 eV.", "As the Fermi level rises through the gap, the defect's charge goes from +1 to 0. (+1/0) is shallow: no deeper state of its electron was found, and a hydrogen-like model with a calculated band mass of 0.37 free-electron masses binds it by roughly 0.076 eV. No negative state was found to be stable in the gap.", "Counting from the valence-band top, the study from r²SCAN's energies, in the same gap, has (+1/0) shallow, about 0.076 eV from the conduction-band bottom by a hydrogen-like model.", "At a charge of +1, it has 4 Be at 2.53 Å and 6 Te at 2.85 Å.", "In HSE06 some of the charge is in a band at a charge of 0, so that state is left out.", "These further numbers aren't settled. A state at a charge of 0 isn't counted, since some of the charge is in a band. If it is counted, then by HSE06's own states, at +1 and 0, (+1/0) lies 0.13 eV inside the conduction band. The energy of so spread an electron depends on the cell. At its one k-point, the perfect crystal's lowest empty level lies 0.54 eV above the conduction-band bottom, and the electron gains up to 0.11 eV by exchange with itself.", "A shallow level's depth isn't the hybrid's own, since the model takes its mass and permittivity from the study in r²SCAN. HSE06 often makes so wide a gap too narrow, by a few tenths of an eV or, in the widest, by over 2 eV, so levels may lie further from one edge or both than is given, and one just inside the true gap may be missed."]}, "run_times": {"this_property": ["Our DFT code, r²SCAN single point (2 atoms, 6×6×6 k-mesh): 3 s on 4 vCPUs (Intel Xeon).", "Our DFT code, HSE06 single point (2 atoms, 6×6×6 k-mesh): 4 s on 16 vCPUs (Intel Xeon).", "Our DFT code, r²SCAN single point with band energies (2 atoms, 7×7×7 k-mesh, bands at 4 k-points): 6 s on 4 vCPUs (Intel Xeon).", "Our DFT code, r²SCAN DFPT Γ-point phonons, permittivity and Born charges with their ground state (2 atoms, 6×6×6 k-mesh, 6×6×6 k-mesh for the density and further k-points of its own for the field's response): 9 s on 4 vCPUs (Intel Xeon).", "pydefect, finite-size charge corrections, 8 runs: 2 to 3 s each on 4 vCPUs (AMD EPYC), summing to 17 s.", "Its runs, timed or not, include those on the perfect crystal, and the semilocal search for the defect's structures."]}}